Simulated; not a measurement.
{"conductor": "Ru (hcp)", "space_group": "P6_3/mmc (194)", "shape": "a free-standing (10-10) film with both faces ending in Ru that, as cut, lies 0.78 Å above the next layer", "atoms_in_the_bare_cut's_repeat": "Ru6", "cover_on_the_upper_face": "O", "nominal_thickness_nm_at_r²SCAN's_lattice": 0.7, "series": ["The (10-10) films of Ru (hcp) with both faces ending in Ru that, as cut, lies 0.78 Å above the next layer, with O on the upper face", "Covers on the 0.70 nm (10-10) film of Ru (hcp) with both faces ending in Ru that, as cut, lies 0.78 Å above the next layer"], "about": "The ballistic conductance counts the channels that are open along the current, with the atoms at rest. It's the most that this perfect periodic structure could pass, with ideal contacts, and isn't a resistivity: a real line conducts far less once it's longer than a mean free path, and roughness can scatter its surface's states most.", "method": "Plane-wave PAW DFT in VASP, in r²SCAN, PBEsol and RPBE, at 450 eV, with the datasets O and Ru_pv, about 13 Å of vacuum and no dipole correction. The structure is r²SCAN's, and in PBEsol and RPBE it's scaled evenly to that method's own bulk volume, without being relaxed again. The self-consistent run, which gives the work function, has a Gaussian smearing of 0.06 eV, and k-points that span 60 Å or more. In its fixed potential we took the bands and their slopes at 1667 k-points in r²SCAN, on a mesh that is 3 times as fine near the Fermi level. Our own script then continued each level linearly across its cell of that mesh, found the chemical potential at 300 K, and averaged the number of open channels over the electrons' energies. The bulk's values are calculated likewise, along the same direction. The nominal thickness is that of a layer that holds the conductor's atoms at the bulk's mean volume for an atom. The adsorption energy is over the bare film and half of a molecule of O2, at 0 K and with no zero-point energy, so a negative one binds. 1 fΩ m² is 10⁻¹⁵ Ω m², and one quantum is 77.5 µS.", "structure_found_by": "It's a flat cut through the crystal. It keeps r²SCAN's bulk lattice along its plane, in the shortest repeat. PBEsol relaxed all its atoms, both as cut and from a shaken start with no symmetry. The shaken one ended no lower, to within 4 meV, so r²SCAN then relaxed the other. Longer repeats and other packings weren't searched, so it needn't be the lowest form, and a real film might reconstruct or break up. One O atom in each repeat was then set on the upper face at 6 places in turn, and the whole film was shaken and relaxed in PBEsol. Those ended up to 0.80 eV apart, and r²SCAN relaxed the lowest, in any symmetry that it nearly had and that cost it no energy. It did the same for the next that was over 0.02 eV higher, and this is the lower of the two. Other coverages, other orders and starts beneath the face weren't tried. The cover has one atom in each repeat of the bare film, or 8.7 per nm². It's perfectly ordered, so it changes the bands but scatters nothing. Its atoms lie 2.7 Å apart, in rows that are 4.3 Å apart and run at 0° to [1-210] and 90° to [0001]. r²SCAN's relaxation has 0.1 eV of smearing, and k-points that span 40 Å or more. With those it also tried a start with parallel moments and one with mixed signs. The cell is 0.023 eV lower with moments, so it was relaxed again with them, and the other methods start from those. Each method's final run also started from larger moments, whose state is taken, with no further relaxation, if it's over 3 meV lower. Another magnetic order may be lower still. The bare film, with which it's compared, is magnetic.", "tests": "Our sums gave free electrons' exact conductance within 1% in one, two and three dimensions, but they can miscount at a node or a small gap, usually upwards, unless the mesh there is very fine. Several metals' bulk conductances are within about 1% of those that a second code, our DFT code, gave by another method, and CoSi's and CuAl2's within 3%. A finer mesh moved most tested bulks' by at most about 1%. In seven films, of Cu, Ru, Mo, NiAl, MoP, CoSi and NbAs, a cutoff of 600 eV, 5 Å more vacuum, denser k-points or a finer mesh for the bands moved r²SCAN's conductance by at most 1.1%, its excess energy by 0.4% and its work function by 0.03 eV (0.7%). ", "lab_check": "The conductance hasn't been checked against measurements. The work functions missed our check, on 24 clean faces of ten elements, in films of 1.5 nm or more, against Derry, Kern and Worth's recommended values (as arXiv:1902.07811 quotes them). On average r²SCAN's were 0.28 eV (5.9%) off, PBEsol's 0.20 eV (4.2%) and RPBE's 0.41 eV (8.7%), mostly too low, where our mark was 5%. Their changes between faces were 38 to 43% off, against a mark of 35%, though about 89% had the right sign.", "doubts": ["Some of these results are doubtful; see the notes after them."], "results": {"r²SCAN": {"ballistic_conductance_along": {"[1-210]": {"in_quanta_of_2e2_over_h_per_nm_of_width": 12.3, "per_area_of_the_cross_section_per_fOhm_m2": 1.35, "the_bulk's_per_fOhm_m2": 1.46, "over_the_bulk's": 0.927, "over_the_bare_film's": 0.841, "quanta_with_the_chemical_potential_shifted_by_eV": {"-0.2": 11.8, "-0.1": 12.1, "+0.1": 12.8, "+0.2": 13.0}, "percent_in_the_up_spin": 53, "conductivity_over_the_bulk's_if_all_states_had_one_lifetime": 0.618}, "[0001]": {"in_quanta_of_2e2_over_h_per_nm_of_width": 5.88, "per_area_of_the_cross_section_per_fOhm_m2": 0.648, "the_bulk's_per_fOhm_m2": 1.68, "over_the_bulk's": 0.386, "over_the_bare_film's": 0.574, "quanta_with_the_chemical_potential_shifted_by_eV": {"-0.2": 6.0, "-0.1": 6.46, "+0.1": 6.11, "+0.2": 6.43}, "percent_in_the_up_spin": 58, "conductivity_over_the_bulk's_if_all_states_had_one_lifetime": 0.136}}, "density_of_states_at_the_chemical_potential_per_eV_and_atom_of_the_conductor": 1.09, "the_bulk's_density_of_states": 0.771, "mean_of_the_two_faces'_work_functions_eV": 5.28, "adsorption_energy_eV_per_atom": -2.57, "moments_in_the_atoms'_spheres_muB": {"least": -0.02, "most": 0.54, "sum": 0.79}}, "PBEsol": {"lengths_scaled_by": 0.9942, "ballistic_conductance_along": {"[1-210]": {"in_quanta_of_2e2_over_h_per_nm_of_width": 12.8, "per_area_of_the_cross_section_per_fOhm_m2": 1.42, "the_bulk's_per_fOhm_m2": 1.47, "over_the_bulk's": 0.965, "over_the_bare_film's": 0.761, "quanta_with_the_chemical_potential_shifted_by_eV": {"-0.2": 11.6, "-0.1": 11.9, "+0.1": 13.3, "+0.2": 12.2}, "percent_in_the_up_spin": 50, "conductivity_over_the_bulk's_if_all_states_had_one_lifetime": 0.565}, "[0001]": {"in_quanta_of_2e2_over_h_per_nm_of_width": 6.89, "per_area_of_the_cross_section_per_fOhm_m2": 0.763, "the_bulk's_per_fOhm_m2": 1.69, "over_the_bulk's": 0.45, "over_the_bare_film's": 0.535, "quanta_with_the_chemical_potential_shifted_by_eV": {"-0.2": 5.71, "-0.1": 5.54, "+0.1": 6.9, "+0.2": 6.18}, "percent_in_the_up_spin": 54, "conductivity_over_the_bulk's_if_all_states_had_one_lifetime": 0.142}}, "density_of_states_at_the_chemical_potential_per_eV_and_atom_of_the_conductor": 1.52, "the_bulk's_density_of_states": 0.777, "mean_of_the_two_faces'_work_functions_eV": 5.31, "adsorption_energy_eV_per_atom": -2.66, "moments_in_the_atoms'_spheres_muB": {"least": 0.0, "most": 0.17, "sum": 0.24}}, "RPBE": {"lengths_scaled_by": 1.0099, "ballistic_conductance_along": {"[1-210]": {"in_quanta_of_2e2_over_h_per_nm_of_width": 12.4, "per_area_of_the_cross_section_per_fOhm_m2": 1.35, "the_bulk's_per_fOhm_m2": 1.43, "over_the_bulk's": 0.939, "over_the_bare_film's": 0.779, "quanta_with_the_chemical_potential_shifted_by_eV": {"-0.2": 11.3, "-0.1": 11.6, "+0.1": 13.1, "+0.2": 12.3}, "percent_in_the_up_spin": 50, "conductivity_over_the_bulk's_if_all_states_had_one_lifetime": 0.582}, "[0001]": {"in_quanta_of_2e2_over_h_per_nm_of_width": 6.4, "per_area_of_the_cross_section_per_fOhm_m2": 0.698, "the_bulk's_per_fOhm_m2": 1.65, "over_the_bulk's": 0.423, "over_the_bare_film's": 0.531, "quanta_with_the_chemical_potential_shifted_by_eV": {"-0.2": 5.85, "-0.1": 6.01, "+0.1": 6.58, "+0.2": 6.23}, "percent_in_the_up_spin": 56, "conductivity_over_the_bulk's_if_all_states_had_one_lifetime": 0.136}}, "density_of_states_at_the_chemical_potential_per_eV_and_atom_of_the_conductor": 1.49, "the_bulk's_density_of_states": 0.845, "mean_of_the_two_faces'_work_functions_eV": 5.09, "adsorption_energy_eV_per_atom": -2.14, "moments_in_the_atoms'_spheres_muB": {"least": 0.0, "most": 0.29, "sum": 0.43}}}, "agreement_on_the_conductance_per_area": {"[1-210]": {"range_across_methods_as_percent_of_their_mean": 5, "it_is": "below the bulk's in every method"}, "[0001]": {"range_across_methods_as_percent_of_their_mean": 16, "it_is": "below the bulk's in every method"}}, "inside_the_film": {"about": "In r²SCAN. The shares of the conductance along [1-210] weigh each state by its projections on the atoms' spheres, which favour d orbitals.", "layers": 6, "spacings_of_the_top_layers_in_the_bulk_and_here_A": [[0.782, 0.722], [1.564, 1.621], [0.782, 0.711]], "the_cover": {"atoms_per_nm2": 8.7, "height_over_the_conductor's_highest_atom_A": 0.97, "bonds_within_1.25_times_its_shortest_A": {"Ru": [1.99, 1.99, 2.01]}, "percent_of_the_conductance": 3.5}, "percent_of_the_conductance_by_layer_from_the_top": [["Ru", 19.4], ["Ru", 15.2], ["Ru", 15.6], ["Ru", 16.2], ["Ru", 13.6], ["Ru", 16.6]]}, "structure_in_r²SCAN": {"repeat_A": [[2.7086, 0.0, 0.0], [0.0, 4.2646, 0.0]], "currents'_directions": {"[1-210]": [1.0, 0.0, 0.0], "[0001]": [0.0, 1.0, 0.0]}, "atoms_A": [["Ru", 1.326, 5.167, 7.63], ["Ru", -0.028, 3.045, 8.312], ["Ru", -0.028, 5.198, 9.885], ["Ru", 1.326, 3.061, 10.596], ["Ru", 1.326, 5.164, 12.217], ["Ru", -0.028, 3.081, 12.939], ["O", 1.326, 1.986, 13.906]], "their_moments_muB": [0.52, 0.08, 0.05, -0.01, -0.01, 0.08, 0.01]}, "notes_on_the_results": {"doubts": ["It has moments in r²SCAN, unlike the bulk in these runs. r²SCAN tends to overestimate a metal's moments, so they may be too large or spurious.", "The methods differ by over half on the largest moment, which is part of their spread."]}, "run_times": ["r²SCAN relaxation of a bulk crystal, in VASP, 2 runs (2 atoms): 24 to 67 s each on 16 vCPUs (AMD EPYC).", "r²SCAN bands of a bulk crystal, in VASP (2 atoms): 178 s on 16 vCPUs (AMD EPYC).", "PBEsol relaxation of a bulk crystal, in VASP, 2 runs (2 atoms): 9 to 29 s each on 16 vCPUs (AMD EPYC).", "PBEsol bands of a bulk crystal, in VASP (2 atoms): 74 s on 16 vCPUs (AMD EPYC).", "RPBE relaxation of a bulk crystal, in VASP, 2 runs (2 atoms): 18 to 44 s each on 16 vCPUs (AMD EPYC, Intel Xeon).", "RPBE bands of a bulk crystal, in VASP (2 atoms): 67 s on 16 vCPUs (AMD EPYC).", "PBEsol relaxation of a film, in VASP, 10 runs (6 to 7 atoms): 51 to 739 s each on 16 vCPUs (AMD EPYC, Intel Xeon).", "r²SCAN relaxation of a film, in VASP, 6 runs (6 to 7 atoms): 206 to 780 s each on 16 vCPUs (AMD EPYC, Intel Xeon).", "r²SCAN single point of a film, in VASP, 9 runs (6 to 7 atoms): 328 to 1,022 s each on 16 vCPUs (AMD EPYC, Intel Xeon).", "r²SCAN bands of a film, in VASP, 2 runs (6 to 7 atoms): 5,639 to 7,621 s each on 16 vCPUs (AMD EPYC).", "r²SCAN single point of a bulk crystal, in VASP (2 atoms): 294 s on 16 vCPUs (AMD EPYC).", "PBEsol bands of a film, in VASP, 2 runs (6 to 7 atoms): 3,399 to 3,827 s each on 16 vCPUs (AMD EPYC, Intel Xeon).", "PBEsol single point of a film, in VASP, 3 runs (6 to 7 atoms): 222 to 320 s each on 16 vCPUs (AMD EPYC).", "PBEsol single point of a bulk crystal, in VASP (2 atoms): 55 s on 16 vCPUs (AMD EPYC).", "RPBE bands of a film, in VASP, 2 runs (6 to 7 atoms): 2,876 to 4,047 s each on 16 vCPUs (Intel Xeon).", "RPBE single point of a film, in VASP, 3 runs (6 to 7 atoms): 202 to 292 s each on 16 vCPUs (AMD EPYC, Intel Xeon).", "RPBE single point of a bulk crystal, in VASP (2 atoms): 94 s on 16 vCPUs (AMD EPYC).", "PBEsol relaxation of a film, in VASP, which ended unfinished (7 atoms): 1,126 s on 16 vCPUs (AMD EPYC).", "r²SCAN relaxation of a molecule, in VASP, 2 runs (2 atoms): 24 to 63 s each on 16 vCPUs (AMD EPYC).", "r²SCAN single point of a molecule, in VASP (2 atoms): 34 s on 16 vCPUs (AMD EPYC).", "PBEsol relaxation of a molecule, in VASP, 2 runs (2 atoms): 14 to 30 s each on 16 vCPUs (AMD EPYC).", "PBEsol single point of a molecule, in VASP (2 atoms): 14 s on 16 vCPUs (AMD EPYC).", "RPBE relaxation of a molecule, in VASP, 2 runs (2 atoms): 17 to 28 s each on 16 vCPUs (AMD EPYC).", "RPBE single point of a molecule, in VASP (2 atoms): 13 s on 16 vCPUs (AMD EPYC)."]}